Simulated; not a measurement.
{"formula": "HfPd5Zn", "space_group": "P4/mmm", "property": "Bader charges", "method": {"name": "r²SCAN, with Bader's analysis of the density", "program": "our DFT code", "known_error": "In our tests on over 100 crystals, our DFT code's and VASP's mean charges of an element differed by 0.01 e in the median, and by about 0.3 e at most, in perchlorates, where our DFT code's match a calculation with all the electrons."}, "notes": ["Sites are numbered by element in the order of the structure's list, and are given only where an element's atoms differ by 0.05 e or more.", "A Bader charge is not an oxidation state: in a salt it's usually smaller, and in an alloy it also counts how the atoms share the space.", "Our own script averages the atoms' charges, and gives any maximum of the density on a bond between two like atoms of a non-metal or metalloid to those atoms.", "Electrons between the atoms, as in an electride, count as an atom's unless the density has a maximum there.", "The values leave out spin–orbit coupling."], "values": {"mean_charges_e": {"Hf": 1.87, "Pd": -0.46, "Zn": 0.42}, "charges_of_unlike_sites_e": {"Pd1": -0.51, "Pd2": -0.45}, "mean_basin_volumes_Å3": {"Hf": 12.4, "Pd": 17.7, "Zn": 11.5}}, "structure": {"cell": {"a": 4.035, "c": 6.897}, "sites": [["Hf", "1a", 0, 0, 0], ["Pd", "1c", 0.5, 0.5, 0], ["Pd", "4i", 0, 0.5, 0.2783], ["Zn", "1d", 0.5, 0.5, 0.5]], "relaxed_in": "r²SCAN", "starting_structure": "a calculated one from the Alexandria database"}, "ground_state": {"method": "r²SCAN", "program": "our DFT code", "energy_above_hull_meV_per_atom": 88, "magnetic_order": "none"}, "run_times": {"this_property": ["Our DFT code, r²SCAN single point with Bader charges (7 atoms, 720 k-points): 27 s on 4 vCPUs (Intel Xeon)."]}}